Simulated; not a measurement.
{"formula": "Ba2ThCd2Sb4", "space_group": "C2/m", "property": "relaxed structure and formation energy", "method": {"name": "r²SCAN+rVV10", "program": "our DFT code"}, "notes": ["A learned potential took the relaxation's first steps, and DFT finished it. No distortion of lower symmetry was looked for, except any that an order of spins or orbitals brings, so the crystal may be unstable against one.", "The values with spin–orbit coupling rest on a further run, with no atom moved. All the others leave it out. In our tests on ThN and ThTe, the coupling raised the formation energy by 0.01 eV per atom in our DFT code, but by 0.06 and 0.03 in VASP.", "The hull is built from a list of measured and predicted phases of these elements, in the same method. Most of those were relaxed by a learned potential and then loosely by DFT, which in a few left the potential's cell as it was.", "In our tests the cohesive energies of Th to Cm missed by up to 1 eV per atom.", "A label such as Sb1 counts that element's sites, in the structure's order.", "The formation energy is relative to bcc Ba, fcc Th, hcp Cd and rhombohedral Sb.", "Our list of phases has no other structure of this formula, so none was compared.", "Thorium has no stable isotope, so this crystal is radioactive."], "caution": "Some of these results are doubtful; see the notes after them.", "structure": {"cell": {"a": 16.736, "b": 4.588, "c": 8.314, "beta": 110.35}, "sites": [["Ba", "4i", 0.1301, 0, 0.5754], ["Th", "2a", 0, 0, 0], ["Cd", "4i", 0.3235, 0, 0.0091], ["Sb", "4i", 0.2044, 0, 0.212], ["Sb", "4i", 0.4903, 0, 0.2574]], "relaxed_in": "r²SCAN+rVV10", "before_relaxation": {"source": "a calculated one from the Alexandria database", "space_group": "C2/m", "cell": {"a": 16.865, "b": 4.643, "c": 8.356, "beta": 110.12}, "sites": [["Ba", "4i", 0.1306, 0, 0.5799], ["Th", "2a", 0, 0, 0], ["Cd", "4i", 0.326, 0, 0.0103], ["Sb", "4i", 0.2032, 0, 0.2116], ["Sb", "4i", 0.4935, 0, 0.2586]]}}, "values": {"formation_energy_eV_per_atom": -0.951, "energy_above_hull_meV_per_atom": 0, "cohesive_energy_eV_per_atom": 3.69, "band_gap_eV": 0.24, "gap_is_direct": false, "least_direct_gap_eV": 0.39, "density_g_per_cm3": 6.76, "volume_Å3_per_atom": 33.25, "magnetic_order": "none", "formation_energy_with_spin_orbit_eV_per_atom": -0.953, "band_gap_with_spin_orbit_eV": 0.2, "least_direct_gap_with_spin_orbit_eV": 0.24, "dimensions_of_bonding": 3, "is_polar": false, "nearest_neighbours_Å": {"Cd–Sb": 2.84, "Th–Sb": 3.18, "Ba–Sb": 3.56}, "neighbours": {"Ba": "7 Sb at 3.56 to 3.66 Å, 3 Cd (1 at 3.92 and 2 at 3.99 Å) and 1 Ba at 4.09 Å", "Th": "6 Sb (4 at 3.18 and 2 at 3.26 Å) and 4 Cd at 3.76 Å", "Cd": "4 Sb (1 at 2.84, 2 at 2.87 and 1 at 3.03 Å), 2 Cd at 3.33 Å, 2 Th at 3.76 Å and 3 Ba (1 at 3.92 and 2 at 3.99 Å)", "Sb1": "3 Cd (2 at 2.87 and 1 at 3.03 Å), 1 Th at 3.26 Å and 3 Ba (2 at 3.56 and 1 at 3.64 Å)", "Sb2": "1 Cd at 2.84 Å, 2 Th at 3.18 Å and 4 Ba (2 at 3.63 and 2 at 3.66 Å)"}, "shortest_distances_of_other_pairs_Å": {"Sb–Sb": 3.93}, "lowest_mixture_of_other_formulas": [{"formula": "BaCd2Sb2", "space_group": "P-3m1", "share_of_atoms": 0.556, "formation_energy_eV_per_atom": -0.682, "structure_is_from": "the Materials Project"}, {"formula": "BaThSb2", "space_group": "R-3m", "share_of_atoms": 0.444, "formation_energy_eV_per_atom": -1.263, "structure_is_from": "Alexandria"}], "energy_above_that_mixture_meV_per_atom": -10}, "notes_on_the_results": {"notes": ["With a gap as narrow as this crystal's, r²SCAN+rVV10 can put the wrong valley lowest, as it does in Ge.", "No moments survive from a start with parallel spins.", "The band gap is indirect, from a point near k = (0, 0.17, 0) to Γ. At their nearest, the two edges' k-points lie 0.24 Å⁻¹ apart. The least direct gap lies at Γ. Here k is in the reciprocal axes of the conventional cell.", "Spin–orbit coupling changes the gap by at most a third, and on average narrows the direct gaps by under a third of the least one, so the bands are taken not to be inverted by it.", "In r²SCAN+rVV10, a gap as narrow as this crystal's is often half the real one, or less."], "on_the_method": {"known_error": "On compounds with a large volume per atom in our tests, it missed measured formation enthalpies by 0.06 eV per atom and volumes by 1.7% on average. Its competing phases and elements may have used any of our builds. Put on one zero, their energies agreed within 0.13 meV per atom in nine of ten, but about one magnetic run in fifty ended in another state."}}, "run_times": {"relaxation_and_ground_state": ["The learned potential PET-MAD, first guess at the structure, which DFT may not use (9 atoms): 11 s on 4 vCPUs (Intel Xeon).", "Our DFT code, r²SCAN+rVV10 single point, 5 runs (9 atoms): from 7 s (48 k-points, light settings) to 15 s (48 k-points) on 4 vCPUs, summing to 57 s.", "Our DFT code, r²SCAN+rVV10 relaxation (9 atoms, 64 k-points, 5 steps): 7 s on 16 vCPUs (AMD EPYC).", "Our DFT code, r²SCAN+rVV10 single point with band energies (9 atoms, 80 k-points, bands at 142 k-points): 18 s on 16 vCPUs (Intel Xeon).", "Our DFT code, r²SCAN+rVV10 single point with band energies (9 atoms, 80 k-points, bands at 13 k-points): 23 s on 4 vCPUs (Intel Xeon).", "Our DFT code, r²SCAN+rVV10+SOC single point with band energies, 2 runs (9 atoms, 48 k-points): 8 s (bands at 10 k-points) and 29 s (with a search for the band edges over many further k-points) on 16 vCPUs.", "Together these used 23 vCPU-minutes."]}}